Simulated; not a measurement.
{"formula": "Ca2ScPt2", "space_group": "C2/c", "property": "optical response and colour of a metal", "method": {"name": "r²SCAN", "program": "dft", "known_error": "In our tests on 21 metals, its reflectance near 633 nm missed the measured one by 4 percentage points in the median, but by 19 to 28 in copper, TiN and AuAl₂, and in an earlier test by 38 in VN."}, "notes": ["The spectrum is that of independent particles, without local fields or spin–orbit coupling. The free electrons' damping isn't calculated, but taken as 0.1 eV. The transitions between bands are smeared by 0.1 eV, and their lifetimes, which would smooth peaks and dips, are left out.", "A reflectance is a flat surface's at normal incidence, and the colour is that of its mirror reflection in daylight. They and ε are means over polarisations. The film is free-standing and has that mean ε, and the sunlight is AM1.5G. The sphere is far smaller than the wavelength, and a value for a range is a mean over photon energy. The dip is the lowest clear local minimum from 390 to 750 nm, and its place is only rough.", "The lowest plasmon is taken as the first energy at which ε₁ rises through zero with an ε₂ under 2, or under 5 if that zero is sharp. The strongest peak of energy loss can lie far higher. Over 8 eV ε₁ often grazes zero, so the plasmon can be many eV wide, and another zero could have counted. Its energy hasn't been tested against measurement."], "values": {"unscreened_plasma_energy_of_free_electrons_eV": 3.02, "least_unscreened_plasma_energy_over_polarisations_eV": 2.49, "polarisation_of_plasmon_and_onset": "in the direction in which the crystal conducts best", "lowest_plasmon_eV": 11.01, "interband_onset_eV": null, "reflectance_percent": {"450 nm": 37, "550 nm": 52, "633 nm": 59, "650 nm": 59}, "permittivity_at_633_nm": {"ε1": -7.0, "ε2": 13}, "dip_in_reflectance": {"wavelength_nm": 420, "reflectance_percent": 34}, "interband_ε2": {"0.5 eV": 56, "0.75 eV": 39, "1 eV": 34, "1.25 eV": 26, "1.5 eV": 20, "2 eV": 12, "3 eV": 6.7, "5 eV": 5.7}, "plasmonic_quality_−ε1/ε2_at_633_nm": 0.55, "colour_CIELAB": {"L*": 77, "a*": 2, "b*": 16, "C*": 16}, "sunlight_absorbed_by_an_opaque_piece_percent": 43, "daylight_through_a_10_nm_film_percent": 43, "width_of_hyperbolic_range_eV": 0.0, "absorption_of_a_small_sphere_in_water_um2_per_um3": {"400 to 700 nm": 27, "700 to 1350 nm": 6.5}, "mean_interband_ε2_from_800_to_2500_nm": 33}, "structure": {"cell": {"a": 11.142, "b": 5.986, "c": 7.392, "beta": 101.86}, "sites": [["Ca", "8f", 0.1509, 0.1249, 0.1446], ["Sc", "4e", 0, 0.5765, 0.25], ["Pt", "8f", 0.1444, 0.3513, 0.5086]], "relaxed_in": "r²SCAN", "starting_structure": "a calculated one from the Alexandria database"}, "ground_state": {"method": "r²SCAN", "program": "dft", "energy_above_hull_meV_per_atom": 55, "magnetic_order": "none"}, "notes_on_the_results": {"notes": ["The free electrons' plasma energy is 3.02 eV (3.8 at 38° from a, 2.6 along b and 2.5 at 50° from c). The plasmon is given for light polarised in the direction in which the crystal conducts best. That polarisation's ε₁ first rises through zero at 2.98 eV, but with an ε₂ of 7.1 that is too damped to count as a plasmon. The lowest zero that is sharp, or has little loss, is the plasmon at 11.01 eV.", "Up to 8 eV, the mean ε₂ of the transitions between bands has a local peak of 8.3 at 3.7 eV. For light polarised in the direction in which the crystal conducts best, the ε₂ of the transitions between bands is already over 1 at 0.3 eV, the lowest energy that is looked at, so no onset is given. A clear window, in which it stays under 1 just above the plasmon, is looked for only where the plasmon lies under 5 eV.", "At 633 nm, by axis, ε is −12 + 15i at 6° from a, −5.2 + 11i along b and −3.1 + 12i nearly perpendicular to the ab plane. Depending on the polarisation, the reflectance runs from 51 to 69%, a contrast of 18 points.", "The absorption of a small sphere of it in water has no strong, clear peak between 0.5 and 5 eV, but rises to 76 μm² per μm³ by 5 eV. The sphere's plasmon needs ε₁ near −3.5 and a small ε₂.", "From 2.34 eV to 5.47 eV, ε₁ is negative for one polarisation and positive for another, and that is the widest of several such stretches. But to count as hyperbolic it has to be larger in size than ε₂ in both, and no such range is 0.05 eV wide. Within that stretch it comes nearest at 2.79 eV, where ε is −3.1 + 6.7i at 5° from a and 3.0 + 6.3i nearly perpendicular to the ab plane."]}, "run_times": {"this_property": ["r²SCAN single point with independent-particle optics (10 atoms, 288 k-points, 144-point k-mesh for the optics, 186 bands, k·p interpolation between the k-points): 79 s on 16 vCPUs (AMD EPYC)."]}}